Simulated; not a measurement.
{"formula": "ZnIn2TeSe3", "space_group": "P1", "property": "piezoelectric response", "method": {"name": "r²SCAN+rVV10, from the Berry phases and stresses of strained cells, the Born charges and the vibrations at Γ, at 0 K, with the response to a field in r²SCAN", "program": "dft", "known_error": "In our tests of r²SCAN on three crystals like wurtzite, d₃₃ was 2 to 20% from the measured one, and a soft crystal's coefficients, or those whose electrons' and atoms' parts largely cancel, can be much further off."}, "notes": ["The coefficients are the independent ones of one domain, in Voigt's notation, with x along a and y in the plane of a and b. e is for a held strain, and d for a free crystal. Both change sign in the inverted crystal.", "The values leave out spin–orbit coupling.", "The remaining notes are on the crystal's structure and ground state.", "The gap in r²SCAN+rVV10 is typically 20 to 30% too narrow, by our tests."], "values": {"largest_longitudinal_e_C_per_m2": 0.29, "largest_longitudinal_d_pC_per_N": 5.0, "largest_shear_d_pC_per_N": 8.9, "size_of_hydrostatic_d_pC_per_N": 0.6, "largest_longitudinal_g_mV_m_per_N": 51.4, "largest_thickness_coupling_k2_percent": 1.1, "largest_shear_thickness_coupling_k2_percent": 1.8, "largest_clamped_film_e31f_C_per_m2": 0.22, "largest_harvesting_figure_GPa": 0.48, "e_C_per_m2": {"e11": 0.03, "e12": 0.01, "e13": 0.0, "e14": -0.15, "e15": 0.03, "e16": 0.01, "e21": 0.03, "e22": 0.03, "e23": 0.02, "e24": -0.09, "e25": -0.17, "e26": 0.02, "e31": 0.03, "e32": -0.04, "e33": -0.01, "e34": 0.03, "e35": 0.03, "e36": -0.21}, "d_pC_per_N": {"d11": 1.7, "d12": -0.8, "d13": -0.8, "d14": -5.8, "d15": 1.0, "d16": 0.3, "d21": 0.1, "d22": 0.8, "d23": -0.9, "d24": -3.4, "d25": -6.6, "d26": 0.7, "d31": 2.4, "d32": -1.4, "d33": -0.4, "d34": 1.0, "d35": 1.5, "d36": -7.2}}, "structure": {"cell": {"a": 5.817, "b": 5.836, "c": 7.105, "alpha": 113.3, "beta": 113.18, "gamma": 90.82}, "sites": [["Zn", "1a", 0, 0, 0], ["In", "1a", 0.2588, 0.7745, 0.5139], ["In", "1a", 0.4881, 0.5154, 0.0026], ["Te", "1a", 0.8619, 0.3536, 0.2822], ["Se", "1a", 0.0892, 0.1414, 0.7466], ["Se", "1a", 0.385, 0.9214, 0.26], ["Se", "1a", 0.6464, 0.6243, 0.7455]], "relaxed_in": "r²SCAN+rVV10", "starting_structure": "a calculated one from the Open Quantum Materials Database"}, "ground_state": {"method": "r²SCAN+rVV10", "program": "dft", "energy_above_hull_meV_per_atom": 9, "magnetic_order": "none"}, "notes_on_the_results": {"notes": ["Elastic constants, with the atoms free and no field: C₁₁ = 50.7, C₁₂ = 31.4, C₁₃ = 28.5, C₂₂ = 52.0, C₂₃ = 28.4, C₃₃ = 52.1, C₄₄ = 26.6, C₅₅ = 26.4 and C₆₆ = 30.1 GPa, among others.", "The longitudinal e is largest in size along (x, y, z) = (−0.50, −0.65, 0.58), at −0.29 C/m². Of that, +0.57 comes from the electrons with the atoms held, and −0.86 from the atoms' shifts.", "A plate's most nearly longitudinal thickness vibration has a coupling k² of up to 1.1%, with the plate's normal along (x, y, z) = (−0.47, −0.67, 0.58). Along it, the static permittivity with the cell held is 10.7, and the stiffness against stretching is 81 GPa. A shear thickness vibration's k² is up to 1.8%, with the normal along (x, y, z) = (0.16, −0.68, 0.71). Its motion is along (x, y, z) = (0.99, 0.05, −0.16), with an e of 0.21 C/m² in size and a stiffness at zero field of 25.4 GPa. The static permittivity along that normal is 10.8.", "In a film that its substrate holds in the plane, the transverse coefficient e₃₁,f, which is the charge on its faces for a stretch in the plane, is up to 0.22 C/m² in size, with the film's normal along (x, y, z) = (0.02, 0.00, 1.00). With that normal, e₃₁,f is +0.22 C/m² for a stretch along (x, y, z) = (0.76, −0.65, −0.02), against −0.21 for one across that. Of the +0.22, −0.53 comes from the electrons with the atoms held, and +0.75 from the atoms' shifts. The harvesting figure e₃₁,f²/ε is up to 0.48 GPa, with the normal along (x, y, z) = (0.02, 0.00, 1.00), where the film's relative permittivity is 11.1.", "In size, the largest longitudinal d is 5.0 pC/N, along (x, y, z) = (−0.48, −0.67, 0.56). The largest voltage coefficient g of a plate with electrodes on its faces, which is d over the free crystal's permittivity, both along its normal, is 51.4 mV m/N, along (x, y, z) = (−0.48, −0.67, 0.56). The largest shear coefficient of any cut is 8.9 pC/N in size, with the field along (x, y, z) = (0.17, −0.67, 0.72), and the shear in a plane that contains the field. The hydrostatic coefficient, which is the polarisation that an equal pressure on all sides gives, is 0.6 pC/N in size."]}, "run_times": {"this_property": ["r²SCAN+rVV10 finite-difference Γ-point phonons with their ground state (7 atoms, 150 k-points): 2.3 min on 16 vCPUs (AMD EPYC).", "r²SCAN DFPT permittivity and Born charges with their ground state (7 atoms, 150 k-points, 648-point k-mesh for the density and further k-points of its own for the field's response): 4.0 min on 16 vCPUs (AMD EPYC).", "r²SCAN+rVV10 single point with Berry-phase polarisation, 13 runs (7 atoms, 180 k-points): 9 to 18 s each on 16 vCPUs, summing to 2.7 min.", "Together these used 2.4 vCPU-hours."]}}